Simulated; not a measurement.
{"property": "migration barrier of a dopant or an impurity", "host": "GaN", "host_structure": "wurtzite", "guest": "Fe", "defect": "interstitial Fe", "charge": 2, "unpaired_electrons": 4, "choice_of_charge": "A rough first look in r²SCAN tried the charges +3, +2, +1 and 0. This one was taken as the lowest of those over part of the gap. It needn't be the stable one at a given Fermi level.", "definition": "The highest point of the lowest path that was found on which the guest can travel without end in at least one direction, counted from the defect's lowest form (a form is a relaxed local minimum), at a fixed charge and spin. As for diffusion in equilibrium, the path needn't pass through that form, though a guest that starts there has to get out of it first. The guest may take a host atom's site while that atom stays beside it (within 3.3 Å for the lowest form, unless the path has a lower one, and about 4.7 Å on the way, or 0.3 Å more in the larger cell). It leaves out the energy to form the defect, and any trapping at others.", "method": "Plane-wave PAW DFT in our DFT code, on the host's r²SCAN lattice, with the supercell fixed and all atoms free. Forms were relaxed from many starts and joined by climbing-image elastic bands, in r²SCAN at 420 eV, in 96 sites with one mean-value k-point. The search then went on from its low forms and hops in 300 sites with one mean-value k-point. In all it took 63 relaxations and 28 bands in r²SCAN. r²SCAN's barrier is from single points on the deciding structures, at 520 eV with 2×2×2 k-points. HSE06's adds to each of those the change from r²SCAN to HSE06 in the 96-site cell, where both relaxed the forms and the bands. HSE06 had no search of its own. The number of unpaired electrons was held, and a path on which it changes could be lower. A charged cell has a uniform background, and no correction, which would nearly cancel in a barrier. There is no zero-point, thermal, spin–orbit or added dispersion term.", "known_errors": "Against measured barriers of interstitials, r²SCAN missed 13 in covalent semiconductors, mostly silicon, by 0.11 eV on average (at worst 0.75 too low); 5 of H, Li and He in TiO₂, SnO₂ and In₂O₃ by 0.42 eV on average (at worst 1.15 too low); and 10 loosely measured ones, most in nitrides, by 0.43 eV on average (at worst 1.15 too low). HSE06 did about as well. None was of a halogen or in HfO₂, ZrO₂ or Al₂O₃, and a measured barrier can include trapping or be along a harder direction. The search can miss a lower form or path. A second one, with other random starts and twice the effort, moved 3 of 97 barriers by over 0.1 eV. VASP, on the same structures, came within 0.02 eV of 18 r²SCAN barriers of closed-shell defects in hosts with a gap, on average, and 0.11 at worst.", "migration_barrier_eV": {"r2SCAN": 0.98, "HSE06": 1.03}, "r2SCAN_barrier_is_for_travel": "within the (0 0 1) plane", "directions": {"about": "These are r²SCAN's as relaxed, and those by extent count from form A. Directions and planes are in the conventional cell, and stand for their equivalents, which together may span more dimensions than one path does. All but the lowest had a lighter search, and so are upper bounds.", "r2SCAN_barriers_by_extent_of_travel_eV": {"within the (0 0 1) plane": 0.99, "in all three dimensions": 1.42}}, "path": {"about": "Structures and energies here are r²SCAN's as relaxed, before the final single points, and energies count from form A. A letter stands for all of a form's copies by symmetry, and a hop may be taken either way. Up to five of the lowest forms are listed, with those on the path. Other atoms than those named may lie well off their sites.", "forms": {"A": {"r2SCAN_energy_eV": 0.0, "is": "Fe between the sites. Nearest to the guest are 3 N at 1.92 Å."}, "B": {"r2SCAN_energy_eV": 0.98, "is": "Fe between the sites. Nearest to the guest are 2 N at 1.79 to 1.87 Å."}, "C": {"r2SCAN_energy_eV": 1.07, "is": "Fe between the sites. Nearest to the guest are 2 N at 1.81 to 1.95 Å, 2 N at 2.18 to 2.19 Å and 1 Ga at 2.19 Å."}}, "hops": [{"hop": 1, "between": ["A", "A"], "largest_moves": "Fe by 3.2 Å", "r2SCAN_energies_along_it_eV": [0.0, 0.1, 0.32, 0.99, 0.98, 0.18, 0.0], "is_the_highest": true, "its_moments_or_occupations_change_on_the_way": true}], "a_sequence_of_hops_that_repeats": [1], "at_the_highest_saddle": "Nearest to the guest are 2 N at 1.80 to 1.91 Å."}, "r2SCAN_as_relaxed_by_sites_in_the_supercell_eV": {"96": 0.95, "300": 0.99, "96, for the larger cell's form and saddle": 0.95}, "structures": {"about": "The cells are the host's r²SCAN ones. The atoms are those within 4.5 Å of the guest, in Å from it, as r²SCAN relaxed them. The saddle needn't lie beside the lowest form.", "space_group": "P6_3mc (186)", "conventional_cell_ang": [[3.183, 0.0, 0.0], [-1.591, 2.757, 0.0], [0.0, 0.0, 5.183]], "supercell_ang": [[0.0, 0.0, 15.55], [15.915, 0.0, 0.0], [-7.957, 13.783, 0.0]], "lowest_form": ["Fe 0.00 0.00 0.00", "N 0.00 1.85 0.50", "N -1.60 -0.93 0.50", "N 1.61 -0.93 0.50", "Ga 1.75 1.01 1.30", "Ga 0.00 -2.02 1.30", "Ga -1.75 1.01 1.30", "Ga 0.00 1.92 -1.59", "Ga -1.67 -0.96 -1.59", "Ga 1.67 -0.96 -1.59", "N 0.00 -1.85 -2.09", "N -1.60 0.93 -2.09", "N 1.61 0.93 -2.09", "N 1.61 0.93 3.17", "N -1.61 0.93 3.17", "N 0.00 -1.85 3.17", "N -3.23 1.86 0.51", "N 0.00 -3.73 0.52", "N 3.23 1.86 0.51", "Ga -3.23 -1.86 1.17", "Ga 3.23 -1.86 1.17", "Ga 0.00 3.73 1.17", "Ga 0.00 -3.70 -1.45", "Ga -3.20 1.85 -1.45", "Ga 3.20 1.85 -1.45", "Ga 0.00 1.85 3.79", "Ga -1.61 -0.93 3.79", "Ga 1.61 -0.93 3.79", "N 0.00 3.73 -2.11", "N -3.23 -1.87 -2.11", "N 3.23 -1.87 -2.11", "Ga 0.00 -1.85 -4.07", "Ga -1.60 0.93 -4.07", "Ga 1.61 0.93 -4.07"], "highest_saddle": ["Fe 0.00 0.00 0.00", "N -1.09 -0.04 1.43", "N 0.55 0.88 -1.60", "Ga -1.30 -0.10 -1.87", "N 2.03 -0.05 1.06", "Ga 0.59 1.01 2.01", "Ga 2.27 -0.10 -0.95", "N -1.09 -1.97 -1.61", "Ga -1.11 -1.94 1.82", "Ga 0.51 2.75 -0.87", "N 0.50 2.71 1.10", "Ga 0.52 -2.83 -0.88", "N 0.49 -2.80 1.08", "N 2.12 -1.91 -1.54", "Ga 2.09 -1.91 1.74", "Ga -2.73 0.89 1.77", "N -2.82 0.94 -1.64", "Ga 0.59 0.91 -3.59", "Ga -2.69 2.72 -0.87", "N -2.68 2.70 1.07", "Ga -2.70 -2.82 -0.87", "N 0.52 0.89 3.86", "N -2.68 -2.80 1.08", "N -1.09 3.61 -1.52", "N -1.12 -0.06 -3.97", "N 3.75 0.90 -1.54", "Ga 3.69 0.88 1.72", "Ga -1.11 3.64 1.73", "Ga -1.08 -2.05 -3.60", "N -1.09 -1.91 3.74", "Ga -4.31 -0.05 -0.87", "N -4.27 -0.05 1.07", "N 2.10 3.63 -1.51", "Ga -1.12 -0.06 4.35"]}, "warnings_in_any_run_including_those_set_aside": {"cutoff_below_recommended": "The cutoff of 420 eV is below the recommended 500 eV.", "changed_orbitals": "An atom's p, d or f electrons moved to other orbitals or atoms between two SCF runs.", "neb_electronic_states": "The barrier may be based on energies from two different electronic states.", "neb_end_point": "The first end point is at least 0.013 eV higher than another geometry on the same side of the energy maximum, so the barrier from this end point is underestimated."}, "run_times": ["a first look at one charge, with several r²SCAN relaxations side by side, in our DFT code (97 atoms): 689 s on 16 vCPUs (AMD EPYC).", "a stretch of the search, which is many r²SCAN relaxations and elastic bands, in our DFT code, 2 runs (97 atoms): 1,877 to 6,783 s each on 16 vCPUs (AMD EPYC).", "r²SCAN single point, in our DFT code, 5 runs (97 atoms): 18 to 53 s each on 16 vCPUs (AMD EPYC).", "a stretch of the search, which is many r²SCAN relaxations and elastic bands, in our DFT code, 2 runs (301 atoms): 1,226 to 6,804 s each on 32 vCPUs (AMD EPYC).", "r²SCAN single point, at the higher cutoff and on the finer mesh, in our DFT code, 3 runs (301 atoms): 605 to 1,065 s each on 16 vCPUs (AMD EPYC).", "r²SCAN single point, at the higher cutoff and on the finer mesh, in our DFT code, 2 runs (301 atoms): 561 to 768 s each on 32 vCPUs (AMD EPYC).", "relaxations in r²SCAN and then in HSE06, in our DFT code (97 atoms): 416 s on 16 vCPUs (AMD EPYC).", "elastic bands in r²SCAN and then in HSE06, with their ends' relaxations, in our DFT code, 2 runs (97 atoms): 1,628 to 1,932 s each on 16 vCPUs (AMD EPYC).", "elastic bands in r²SCAN and then in HSE06, with their ends' relaxations, in our DFT code (97 atoms): 2,485 s on 32 vCPUs (AMD EPYC).", "HSE06 single point, in our DFT code (97 atoms): 179 s on 16 vCPUs (AMD EPYC)."]}